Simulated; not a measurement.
{"formula": "VRuP2", "space_group": "Pmc2_1", "property": "relaxed structure and formation energy", "method": {"name": "r²SCAN", "program": "dft", "known_error": "On magnetic metals in our tests, it missed measured formation enthalpies by 0.08 eV per atom and volumes by 2% on average. Its competing phases and elements may have used any of our builds. Put on one zero, their energies agreed within 0.13 meV per atom in nine of ten, but about one magnetic run in fifty ended in another state."}, "notes": ["A learned potential took the relaxation's first steps, and DFT finished it. No distortion of lower symmetry was looked for, except any that an order of spins or orbitals brings, so the crystal may be unstable against one.", "The hull is built from a list of measured and predicted phases of these elements, in the same method. Most of those were relaxed by a learned potential and then loosely by DFT, which in a few left the potential's cell as it was.", "In our tests the cohesive energies of 22 transition metals missed by 0.4 eV per atom on average, and a compound carries its elements' errors in proportion.", "The states at the Fermi level are averaged over about 0.1 eV.", "A label such as P1 counts that element's sites, in the structure's order.", "The formation energy is relative to bcc V, hcp Ru and black P (measured enthalpies usually start from red P or else from white P, which lies higher).", "Our list of phases has no other structure of this formula, so none was compared.", "r²SCAN can give a metal moments that are too large, or that the real one lacks, and can choose the wrong order."], "structure": {"cell": {"a": 3.212, "b": 6.17, "c": 5.43}, "sites": [["V", "2a", 0, 0.0402, 0], ["Ru", "2b", 0.5, 0.4392, 0.0089], ["P", "2a", 0, 0.3193, 0.3152], ["P", "2b", 0.5, 0.1849, 0.6899]], "relaxed_in": "r²SCAN", "before_relaxation": {"source": "a calculated one, made by putting other elements into a structure from the Materials Project or the Crystallography Open Database and relaxing it with the learned potential PET-OMat", "space_group": "Pmc2_1", "cell": {"a": 3.161, "b": 6.194, "c": 5.498}, "sites": [["V", "2a", 0, 0.0453, 0], ["Ru", "2b", 0.5, 0.4397, 0.0146], ["P", "2a", 0, 0.3136, 0.3163], ["P", "2b", 0.5, 0.1825, 0.6967]]}}, "values": {"formation_energy_eV_per_atom": -0.732, "energy_above_hull_meV_per_atom": 55, "cohesive_energy_eV_per_atom": 5.17, "band_gap_eV": 0.0, "states_at_fermi_level_per_eV_per_atom": 0.44, "unenhanced_sommerfeld_coefficient_mJ_per_K2_per_mol_of_atoms": 1.05, "density_g_per_cm3": 6.6, "volume_Å3_per_atom": 13.45, "magnetic_order": "antiferromagnetic", "kind_of_order_is_decided_in_this_method": true, "net_moment_μB_per_formula_unit": 0.0, "dimensions_of_bonding": 3, "is_polar": true, "nearest_neighbours_Å": {"Ru–P": 2.34, "V–P": 2.36}, "neighbours": {"V": "6 P (2 at 2.36, 2 at 2.43 and 2 at 2.49 Å), 4 V (2 at 2.76 and 2 at 3.21 Å) and 2 Ru at 2.94 Å [VP₆ octahedron, angles 69 to 103°]", "Ru": "6 P (1 at 2.34, 4 at 2.43 and 1 at 2.52 Å), 4 Ru (2 at 2.82 and 2 at 3.21 Å) and 2 V at 2.94 Å [RuP₆ octahedron, angles 67 to 108°]", "P1": "4 Ru at 2.43 Å, 2 V at 2.43 Å and 2 P at 2.72 Å", "P2": "2 Ru at 2.34 and 2.52 Å, 4 V (2 at 2.36 and 2 at 2.49 Å) and 2 P at 2.72 Å"}, "lowest_mixture_of_other_formulas": [{"formula": "RuP2", "space_group": "Pnnm", "share_of_atoms": 0.375, "formation_energy_eV_per_atom": -0.69, "structure_is_from": "the Materials Project"}, {"formula": "VRuP", "space_group": "Pnma", "share_of_atoms": 0.375, "formation_energy_eV_per_atom": -0.798, "structure_is_by_analogy": true}, {"formula": "VP", "space_group": "P6_3/mmc", "share_of_atoms": 0.25, "formation_energy_eV_per_atom": -0.918, "structure_is_from": "the Materials Project"}], "energy_above_that_mixture_meV_per_atom": 55}, "notes_on_the_results": {"notes": ["Through its 6 P, V shares faces with 2 V, edges with 2 V and 4 Ru, and corners with 4 V (V–P–V 122°) and 8 Ru. Through its 6 P, Ru shares faces with 2 Ru, edges with 4 V and 2 Ru, and corners with 8 V and 4 Ru (Ru–P–Ru 123°)."]}, "run_times": {"relaxation_and_ground_state": ["r²SCAN single point, 5 runs (8 atoms): from 12 s (90 k-points, spin-polarised) to 34 s (420 k-points, spin-polarised, light settings) on 4 vCPUs, summing to 1.7 min.", "r²SCAN single point, 20 runs (spin-polarised): from 10 s to 34 s (both of those: 16 atoms, 192 k-points, light settings) on 16 vCPUs, summing to 5.4 min.", "r²SCAN relaxation, 2 runs (spin-polarised): 15 s (8 atoms, 360 k-points, 7 steps) and 28 s (16 atoms, 180 k-points, 6 steps) on 16 vCPUs (AMD EPYC).", "r²SCAN single point with band energies (16 atoms, 420 k-points, bands at 202 k-points, spin-polarised): 69 s on 16 vCPUs (AMD EPYC).", "Together these used 2.1 vCPU-hours."]}}